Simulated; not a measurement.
{"title": "SiH₄(g) → SiH₃* + H*, at the two atoms of one dimer (bare Si and bare Si) on Si₀.₇₅Ge₀.₂₅(001)-2×1", "sort": "dissociative adsorption", "process": "epitaxy on Si₀.₇₅Ge₀.₂₅ from the vapour, or its doping, pretreatment or contamination", "equation": "SiH₄(g) → SiH₃* + H*", "surface": "Si₀.₇₅Ge₀.₂₅(001)-2×1: rows of dimers, eight to a cell. It is clean. The site is the two atoms of one dimer (Si and Si), which are bare. In the equation, * marks a group on the surface.", "molecules": ["silane"], "series": [{"series": "dissociative adsorption, as the crystal changes (reaction: SiH₄(g) → SiH₃* + H*; face: (001)-2×1; cover of the other sites: none; site: the two atoms of one dimer)", "what_changes": "the crystal", "here": "Si₀.₇₅Ge₀.₂₅, at the two atoms of one dimer (bare Si and bare Si)"}, {"series": "dissociative adsorption, as the strain changes (reaction: SiH₄(g) → SiH₃* + H*; crystal: Si₀.₇₅Ge₀.₂₅; face: (001)-2×1; cover of the other sites: none; at the two atoms of one dimer (bare Si and bare Si))", "what_changes": "the strain", "here": "none"}, {"series": "dissociative adsorption, as the reaction changes (crystal: Si₀.₇₅Ge₀.₂₅; face: (001)-2×1; cover of the other sites: none; at the two atoms of one dimer (bare Si and bare Si))", "what_changes": "the reaction", "here": "SiH₄(g) → SiH₃* + H*"}], "method": {"slab": "The slab has 7 atomic layers, and was built at the weighted mean of the r²SCAN+rVV10 lattice constants of Si and Ge. Its atoms are in one fixed random arrangement, apart from the site's, and other arrangements would give other values. Its lowest two layers are held, as is the underside's ending of H. The top's reconstruction and cover were chosen, and weren't tested against others. For this record DFT relaxed all but the 64 held atoms of the slab's 144 (Ge₂₇Si₈₅H₃₂), in a periodic cell of 15.53 by 15.53 Å at 90° (2.41 nm²) that is 25 Å high.", "dft": "Plane-wave PAW DFT in our DFT code, with a cutoff of 510 eV (around which the plane waves fade out), the single k-point (0.25, 0.25), Gaussian smearing of 0.02 eV and a dipole correction. Each gas is one molecule in a box, at the same cutoff. Structures were converged on r²SCAN+rVV10's own forces, to 0.03 eV/Å unless a doubt says otherwise, by our optimiser, in which a learned potential only chooses the next point. Each energy is then a single point with a search for lower electronic states, magnetic ones included. The values in HSE06-D3(BJ), rev-vdW-DF2 and RPBE are such single points on r²SCAN+rVV10's structures, and not those methods' own minima or saddles. RPBE has no dispersion term, so can put a state that dispersion binds, as it does a large adsorbed molecule, far too high.", "search": "Paths were searched with the potential PET-MAD (PET-MAD-S 1.6, learned from r²SCAN without spin), with D3(BJ) added. From 2 choices of reacting atoms it relaxed 194 poses with the bonds half made, tried to climb from 9 of them to saddles, and drove the bonds from 20 other starts, and found 14 paths, repeats included. Some of those tries were on this slab with its other bare atoms of group IV capped by H, since the potential can let them catch the fragments. A saddle from there was only a first guess on the bare slab. One of the lowest paths was then tried in DFT. Each saddle has a negative curvature in DFT, and was followed down on both sides. A lower path, or another reaction altogether, may exist. Any barrier between the gas and the path's start wasn't searched for in DFT.", "zero_point_terms": "They are harmonic, from the vibrations of 11 atoms at and around the reacting bonds, with all the others held. Each is for r²SCAN+rVV10's own states, and needn't suit a method whose value is between others.", "warnings": "The optimiser's points go through the program's interface for dynamics, which can warn of a trajectory's energy whenever the search jumps to an unrelated structure. A real change of electronic state at a given structure shows against its single point, and is then listed as a doubt."}, "known_errors": ["This sort of step missed our check against measurements. Against 3 measured activation energies of hydrides' and HCl's sticking on Si(001) and Ge(001), with zero-point terms added and the lowest of our mechanisms for each, r²SCAN+rVV10 was off by 0.33 eV on average (98% of their mean size), and too low in each. On the same structures the error was 0.26 eV (77%) in HSE06-D3(BJ), 0.21 eV (62%) in rev-vdW-DF2, 0.19 eV (57%) in RPBE. An apparent activation energy of sticking is only a rough measure of the saddle's energy from the gas.", "In 94 random steps of this kind, a second search with two to four times the tries found a path more than 0.1 eV lower, or one with no barrier, in 6, where barriers averaged 1.0 eV. Six slower ones hadn't ended, and neither search can find a mechanism that wasn't among its routes.", "On our structures, mostly of non-metals, VASP's single points repeated 133 of r²SCAN+rVV10's barriers to 0.008 eV on average (1% of their mean size), and 159 reaction energies to 0.012 eV (1%). A finer k-mesh moved such values by under 0.01 eV on average (under 1%), and by 0.17 eV at most.", "Energies are electronic ones, extrapolated to no smearing, with no zero-point, thermal or entropy terms and no spin–orbit coupling. They hold for this slab and coverage, and the slab's size wasn't varied for this case."], "reacting_bonds": {"site_and_mechanism": "SiH₃ goes to a surface Si atom and H to the other", "bonds_to_form": ["Si145–Si12", "H146–Si11"], "bonds_to_break": ["Si145–H146"]}, "outcome": "One saddle was found on the path.", "values": [{"quantity": "barrier", "definition": "The energy of the saddle less that of the adsorbed complex. The path itself starts 0.05 eV above the latter, and no barrier between those two was calculated.", "eV": {"r²SCAN+rVV10": 0.27, "HSE06-D3(BJ)": 0.34, "rev-vdW-DF2": 0.35, "RPBE": 0.17}, "agreement": "The slab's 3 methods with dispersion span 0.08 eV, or 30% of r²SCAN+rVV10's value.", "zero_point_term_to_add_eV": {"r²SCAN+rVV10": -0.02}}, {"quantity": "saddle's energy from the gas", "definition": "The energy of the saddle less that of the reactants apart. It's negative where the saddle lies below the gas's level.", "eV": {"r²SCAN+rVV10": -0.14, "HSE06-D3(BJ)": -0.19, "rev-vdW-DF2": -0.01, "RPBE": 0.33}, "agreement": "The slab's 3 methods with dispersion agree on the sign, and span 0.18 eV, or 129% of r²SCAN+rVV10's value. RPBE, without dispersion, has the opposite sign to r²SCAN+rVV10.", "zero_point_term_to_add_eV": {"r²SCAN+rVV10": 0.02}}, {"quantity": "reverse barrier", "definition": "The energy of the saddle less that of the path's end.", "eV": {"r²SCAN+rVV10": 2.08, "HSE06-D3(BJ)": 2.08, "rev-vdW-DF2": 1.97, "RPBE": 1.97}, "agreement": "The slab's 3 methods with dispersion span 0.11 eV, or 5% of r²SCAN+rVV10's value.", "zero_point_term_to_add_eV": {"r²SCAN+rVV10": -0.04}}, {"quantity": "largest rise", "definition": "Each method's own largest rise from one state to a later one, between the reactants and the products, among the states that it calculated. In r²SCAN+rVV10 it's from the adsorbed complex to the saddle.", "eV": {"r²SCAN+rVV10": 0.27, "HSE06-D3(BJ)": 0.34, "rev-vdW-DF2": 0.35, "RPBE": 0.33}, "agreement": "The slab's 3 methods with dispersion span 0.08 eV, or 30% of r²SCAN+rVV10's value.", "zero_point_term_to_add_eV": {"r²SCAN+rVV10": -0.02}}, {"quantity": "adsorption energy", "definition": "The energy of the adsorbed complex less that of the reactants apart. It's negative where the gas binds, before it reacts. Only places near the reacting sites were searched.", "eV": {"r²SCAN+rVV10": -0.42, "HSE06-D3(BJ)": -0.54, "rev-vdW-DF2": -0.36, "RPBE": 0.16}, "agreement": "The slab's 3 methods with dispersion agree on the sign, and span 0.18 eV, or 43% of r²SCAN+rVV10's value. RPBE, without dispersion, has the opposite sign to r²SCAN+rVV10.", "zero_point_term_to_add_eV": {"r²SCAN+rVV10": 0.04}}, {"quantity": "reaction energy", "definition": "The energy of the path's end less that of the reactants apart. It's negative where the step releases energy. The product is the minimum in which this path ends, and may not be the lowest.", "eV": {"r²SCAN+rVV10": -2.22, "HSE06-D3(BJ)": -2.27, "rev-vdW-DF2": -1.98, "RPBE": -1.63}, "agreement": "The slab's 3 methods with dispersion agree on the sign, and span 0.29 eV, or 13% of r²SCAN+rVV10's value. RPBE, without dispersion, has the same sign as r²SCAN+rVV10.", "zero_point_term_to_add_eV": {"r²SCAN+rVV10": 0.06}}], "rate_constants": {"about": "log₁₀ of rates in s⁻¹ over one saddle at one site, by harmonic transition-state theory. Each takes its method's energies, and r²SCAN+rVV10's quantum vibrations of the atoms that the zero-point terms cover, with those under 50 cm⁻¹ raised to that. The spread is that of the methods with dispersion. It isn't the whole error, since tunnelling, other paths, anharmonic motion and the other atoms' entropy are left out. None is given where a barrier is too low for the theory, or from a molecule that the method binds by under 3kT. They haven't been checked against measurements, and aren't rates of growth or etching.", "tables": [{"of": "From the gas over the saddle. It's for a free site and an ideal gas at 1 Torr, and holds while adsorbed molecules mostly desorb again. None is given where they would mostly fill the site.", "rates": [{"celsius": 400, "log10_per_second": {"r²SCAN+rVV10": 3.4, "HSE06-D3(BJ)": 3.8, "rev-vdW-DF2": 2.4, "RPBE": -0.1}, "spread_in_decades": 1.4}, {"celsius": 600, "log10_per_second": {"r²SCAN+rVV10": 3.3, "HSE06-D3(BJ)": 3.6, "rev-vdW-DF2": 2.6, "RPBE": 0.6}, "spread_in_decades": 1.0}, {"celsius": 800, "log10_per_second": {"r²SCAN+rVV10": 3.3, "HSE06-D3(BJ)": 3.6, "rev-vdW-DF2": 2.7, "RPBE": 1.1}, "spread_in_decades": 0.9}, {"celsius": 1000, "log10_per_second": {"r²SCAN+rVV10": 3.4, "HSE06-D3(BJ)": 3.6, "rev-vdW-DF2": 2.8, "RPBE": 1.5}, "spread_in_decades": 0.8}]}, {"of": "From the adsorbed complex over the saddle. The molecule can desorb instead, so this doesn't rank gases by how readily they react.", "rates": [{"celsius": 400, "log10_per_second": {"r²SCAN+rVV10": 10.1, "HSE06-D3(BJ)": 9.6, "rev-vdW-DF2": 9.6, "RPBE": null}, "spread_in_decades": 0.5}, {"celsius": 600, "log10_per_second": {"r²SCAN+rVV10": 10.6, "HSE06-D3(BJ)": 10.2, "rev-vdW-DF2": 10.1, "RPBE": null}, "spread_in_decades": 0.5}, {"celsius": 800, "log10_per_second": {"r²SCAN+rVV10": 10.9, "HSE06-D3(BJ)": 10.6, "rev-vdW-DF2": 10.5, "RPBE": null}, "spread_in_decades": 0.4}, {"celsius": 1000, "log10_per_second": {"r²SCAN+rVV10": 11.1, "HSE06-D3(BJ)": 10.8, "rev-vdW-DF2": null, "RPBE": null}}]}, {"of": "Backwards from the path's end over the saddle.", "rates": [{"celsius": 400, "log10_per_second": {"r²SCAN+rVV10": -2.8, "HSE06-D3(BJ)": -2.8, "rev-vdW-DF2": -2.0, "RPBE": -1.9}, "spread_in_decades": 0.8}, {"celsius": 600, "log10_per_second": {"r²SCAN+rVV10": 0.7, "HSE06-D3(BJ)": 0.8, "rev-vdW-DF2": 1.4, "RPBE": 1.4}, "spread_in_decades": 0.7}, {"celsius": 800, "log10_per_second": {"r²SCAN+rVV10": 3.0, "HSE06-D3(BJ)": 3.0, "rev-vdW-DF2": 3.5, "RPBE": 3.5}, "spread_in_decades": 0.5}, {"celsius": 1000, "log10_per_second": {"r²SCAN+rVV10": 4.5, "HSE06-D3(BJ)": 4.5, "rev-vdW-DF2": 4.9, "RPBE": 4.9}, "spread_in_decades": 0.4}]}]}, "notes": ["HSE06-D3(BJ)'s values are less sure, since the program warned of the surface before the step, the saddle, the path's end and the adsorbed complex (dispersion reference change)."], "states": {"about": "All of these are r²SCAN+rVV10's, unless a key names another method. An atom's number is its place in the cell, and a bonded neighbour is any atom within about 1.3 times the sum of the covalent radii, which at a saddle can be a mere contact. Energies count from the surface before the step, with any arriving gas far away. An imaginary wavenumber is from DFT's curvature along a direction that the optimiser's model gave, so its size is a lower limit. Stiff vibrations are the harmonic ones above 1300 cm⁻¹, of the atoms around the reacting bonds alone. Bader's charges are left out where their basins were doubtful, and on a slab with covalent bonds between like atoms, where their signs can mislead. Löwdin's are on another scale, and are too positive by the electrons that their orbitals miss, as their mean shows. A slab's gap and edges are those of the whole thin slab at its k-points, surface states and underside included, so they aren't the material's own. Those points omit Γ, so they can overstate even the slab's gap, and serve only to compare states. Where a molecule has no bound empty level, its LUMO is a state of its box. The dipole is the whole cell's, and is positive where its positive end is on top.", "in_order": [{"state": "the surface before the step", "is": "a minimum", "bonded_neighbours_Å": {"Si11": "Si12 2.33, Si27 2.33, Ge23 2.37", "Si12": "Si11 2.33, Si28 2.38, Si24 2.39"}, "loewdin_charges_e": {"Si11": 0.25, "Si12": -0.13, "mean of all atoms": 0.04}, "gap_eV": {"r²SCAN+rVV10": 0.59, "HSE06-D3(BJ)": 0.96}, "band_edges_from_the_vacuum_eV": {"r²SCAN+rVV10": {"highest_filled": -5.3, "lowest_empty": -4.71}, "HSE06-D3(BJ)": {"highest_filled": -5.45, "lowest_empty": -4.49}}, "dipole_e_Å": -0.29}, {"state": "the arriving gas", "is": "a molecule of SiH₄", "lengths_Å": {"Si145–H146": 1.48}, "stiff_vibrations_per_cm": [2237, 2242, 2243, 2244], "bonded_neighbours_Å": {"Si145": "H148 1.48, H147 1.48, H146 1.48, H149 1.48", "H146": "Si145 1.48"}, "loewdin_charges_e": {"Si145": 0.56, "H146": -0.08, "mean of all atoms": 0.05}, "homo_lumo_gap_eV": {"r²SCAN+rVV10": 8.81, "HSE06-D3(BJ)": 9.0}}, {"state": "the adsorbed complex", "is": "a minimum off the path, the lowest that was found with the gas whole, which may lie at another site", "energy_eV": -0.42, "lengths_Å": {"Si145–H146": 1.47, "H148–Si16": 1.82, "Si145–Si16": 3.01}, "stiff_vibrations_per_cm": [1778, 2239, 2273, 2290], "bonded_neighbours_Å": {"Si16": "H148 1.82, Si28 2.36, Si15 2.40, Ge32 2.41", "Si145": "H146 1.47, H147 1.47, H149 1.48, H148 1.56", "H146": "Si145 1.47", "H148": "Si145 1.56, Si16 1.82"}, "loewdin_charges_e": {"Si16": 0.26, "Si145": 0.66, "H146": -0.06, "H148": -0.08, "mean of all atoms": 0.04}, "gap_eV": {"r²SCAN+rVV10": 0.62, "HSE06-D3(BJ)": 1.0}, "dipole_e_Å": -0.02, "other_bonds_since_the_reactants": "Si16–H148 formed"}, {"state": "the path's start", "is": "a minimum", "energy_eV": -0.37, "lengths_Å": {"Si145–Si12": 3.63, "H146–Si11": 1.81, "Si145–H146": 1.55}}, {"state": "the saddle", "is": "a saddle", "energy_eV": -0.14, "lengths_Å": {"Si145–Si12": 2.79, "H146–Si11": 1.61, "Si145–H146": 1.71}, "angles_deg": {"H146–Si145–Si12": 82, "Si145–H146–Si11": 116}, "imaginary_wavenumber_per_cm": 173, "stiff_vibrations_per_cm": [1703, 2129, 2207, 2246], "bonded_neighbours_Å": {"Si11": "H146 1.61, Si27 2.35, Si12 2.39, Si145 2.81, Ge23 2.40", "Si12": "Si28 2.37, Si24 2.38, Si11 2.39, Si145 2.79", "Si145": "H149 1.48, H147 1.48, H148 1.50, H146 1.71, Si12 2.79, Si11 2.81", "H146": "Si11 1.61, Si145 1.71"}, "loewdin_charges_e": {"Si11": 0.23, "Si12": -0.17, "Si145": 0.63, "H146": -0.05, "mean of all atoms": 0.04}, "gap_eV": {"r²SCAN+rVV10": 0.62, "HSE06-D3(BJ)": 0.99}, "dipole_e_Å": -0.09}, {"state": "the path's end", "is": "a minimum", "energy_eV": -2.22, "lengths_Å": {"Si145–Si12": 2.34, "H146–Si11": 1.49, "Si145–H146": 3.97}, "stiff_vibrations_per_cm": [2156, 2187, 2206, 2214], "bonded_neighbours_Å": {"Si11": "H146 1.49, Si27 2.36, Si12 2.40, Ge23 2.40", "Si12": "Si145 2.34, Si28 2.37, Si24 2.37, Si11 2.40", "Si145": "H148 1.49, H149 1.49, H147 1.49, Si12 2.34", "H146": "Si11 1.49"}, "loewdin_charges_e": {"Si11": 0.18, "Si12": 0.02, "Si145": 0.42, "H146": -0.04, "mean of all atoms": 0.04}, "gap_eV": {"r²SCAN+rVV10": 0.63, "HSE06-D3(BJ)": 1.0}, "dipole_e_Å": -0.21}]}, "structures": {"about": "Positions in Å of the reacting groups and the atoms that hold them, with the vacuum along +z. The slab is periodic in its plane, so two bonded atoms may be printed a cell apart. The minima and saddles are r²SCAN+rVV10's.", "the path's start": "Si11 8.75 7.81 14.77; Si12 11.07 7.77 15.37; Ge23 7.89 5.75 13.94; Si24 11.54 5.92 13.91; Si27 7.94 9.83 13.87; Si28 11.54 9.58 13.89; Si145 8.37 7.92 17.80; H146 7.85 7.89 16.34; H147 9.21 9.11 17.94; H148 7.10 8.02 18.56; H149 9.07 6.64 18.02", "the saddle": "Si11 8.66 7.81 14.83; Si12 11.02 7.77 15.24; Ge23 7.89 5.73 13.93; Si24 11.54 5.88 13.89; Si27 7.94 9.84 13.87; Si28 11.55 9.63 13.87; Si145 9.44 7.89 17.53; H146 8.18 7.85 16.37; H147 10.18 9.14 17.79; H148 8.22 7.98 18.41; H149 10.05 6.58 17.87", "the path's end": "Si11 8.50 7.82 15.10; Si12 10.90 7.76 15.09; Ge23 7.90 5.79 13.95; Si24 11.54 5.85 13.85; Si27 7.94 9.77 13.90; Si28 11.55 9.66 13.83; Si145 11.94 7.76 17.18; H146 8.02 7.83 16.51; H147 13.41 7.76 16.97; H148 11.56 8.97 17.95; H149 11.56 6.54 17.94"}, "run_times": ["relaxations with the learned potential PET-MAD and D3(BJ) (144 atoms): 56 s on 8 vCPUs (AMD EPYC).", "r²SCAN+rVV10 relaxation in our DFT code, with the learned potential PET-MAD choosing the steps, 7 runs (144 to 149 atoms): 93 to 496 s each on 16 vCPUs (AMD EPYC, Intel Xeon).", "r²SCAN+rVV10 single point in our DFT code, with a search for lower electronic states, 10 runs (144 to 149 atoms): 178 to 351 s each on 16 vCPUs (AMD EPYC, Intel Xeon).", "search for the step's paths with the learned potential PET-MAD and D3(BJ), 2 runs (149 to 163 atoms): 1,379 to 4,048 s each on 16 vCPUs (AMD EPYC).", "r²SCAN+rVV10 relaxation of a molecule in our DFT code, with the learned potential PET-MAD choosing the steps (5 atoms): 19 s on 8 vCPUs (AMD EPYC).", "r²SCAN+rVV10 single point of a molecule in our DFT code, with a search for lower electronic states (5 atoms): 20 s on 8 vCPUs (AMD EPYC).", "r²SCAN+rVV10 search for saddles and their ends in our DFT code, with the learned potential PET-MAD choosing the steps (149 atoms): 1,000 s on 16 vCPUs (AMD EPYC).", "rev-vdW-DF2 single point of a molecule in our DFT code, with a search for lower electronic states (5 atoms): 10 s on 8 vCPUs (AMD EPYC).", "RPBE single point of a molecule in our DFT code, with a search for lower electronic states (5 atoms): 6 s on 8 vCPUs (AMD EPYC).", "HSE06-D3(BJ) single point of a molecule in our DFT code, with a search for lower electronic states (5 atoms): 15 s on 8 vCPUs (AMD EPYC).", "rev-vdW-DF2 single point in our DFT code, with a search for lower electronic states (144 atoms): 102 s on 16 vCPUs (AMD EPYC).", "RPBE single point in our DFT code, with a search for lower electronic states (144 atoms): 96 s on 16 vCPUs (AMD EPYC).", "HSE06-D3(BJ) single point in our DFT code, with a search for lower electronic states (144 atoms): 23 s on one H200.", "rev-vdW-DF2 single points on 3 structures in our DFT code, with a search for lower electronic states (149 atoms): 318 s on 16 vCPUs (AMD EPYC).", "RPBE single points on 3 structures in our DFT code, with a search for lower electronic states (149 atoms): 311 s on 16 vCPUs (AMD EPYC).", "HSE06-D3(BJ) single points on 3 structures in our DFT code, with a search for lower electronic states (149 atoms): 78 s on one H200.", "r²SCAN+rVV10 force constants by finite differences in our DFT code, 4 runs (144 to 149 atoms): 718 to 1,766 s each on 16 vCPUs (AMD EPYC, Intel Xeon).", "r²SCAN+rVV10 force constants by finite differences in our DFT code (5 atoms): 48 s on 8 vCPUs (AMD EPYC)."]}